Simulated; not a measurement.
{"formula": "LaAg3P2S8", "space_group": "C2/c", "property": "point defect", "of": {"defect": "Cl on S's site", "site": ["S", "8f", 0.1391, 0.2494, 0.3094]}, "method": {"name": "r²SCAN supercell at one k-point, searched from several starting structures in PBEsol, corrected for its size, and set against HSE06's band edges", "program": "VASP 6.6.1, with our DFT code for the band edges and the permittivity, and pydefect 0.10.1 for the correction"}, "notes": ["Cl₂ is taken as no richer than at 1000 K and 1 bar, and all else is at 0 K.", "The remaining notes are on the crystal's structure and ground state.", "r²SCAN puts Cu's and Ag's filled d levels too high, so such a compound's gap is typically 0.6 to 1.1 eV too narrow, and can close."], "caution": "Some of these results are doubtful; see the notes after them.", "values": {"host_band_gap_eV": 3.04, "stable_charges": [1, -1], "further_charges_may_be_stable": true, "transition_levels": [{"charges": "+1/-1", "above_valence_band_eV": 1.49, "below_conduction_band_eV": 1.55}], "formation_energy_with_fermi_level_at_valence_band_top_eV": {"+1": 0.06, "0": 1.56, "-1": 3.05}, "formation_energy_with_fermi_level_in_mid_gap_eV": 1.53, "growth_for_these_energies": {"favours_the_defect": "most", "chemical_potentials_from_elements_at_0_K_eV": {"Cl": -1.42, "S": -0.18}, "in_equilibrium_with": ["the phases into which the crystal would decompose, in its place", "solid Ag₃PS₄ from the Materials Project", "solid LaPS₄ from the Materials Project", "solid LaCl₃ from the Materials Project", "solid Ag₂PS₃ from the Materials Project"]}, "capture_of_a_carrier": {"charge_before": 1, "captures": "electron", "zero_phonon_line_eV": 1.54, "relaxation_energy_eV": 1.1, "mean_phonon_energy_meV": 22, "huang_rhys_factor": 49.7, "classical_barrier_to_nonradiative_capture_eV": 0.04, "emission_peak_if_radiative_eV": null, "emission_width_at_300_K_eV": null}}, "structure": {"cell": {"a": 16.995, "b": 9.477, "c": 9.63, "beta": 123.26}, "sites": [["Ag", "4e", 0, 0.0688, 0.25], ["Ag", "8f", 0.1488, 0.1105, 0.7663], ["La", "4e", 0, 0.4631, 0.25], ["P", "8f", 0.1003, 0.2504, 0.0679], ["S", "8f", 0.0402, 0.3131, 0.5756], ["S", "8f", 0.1256, 0.0516, 0.0173], ["S", "8f", 0.1391, 0.2494, 0.3094], ["S", "8f", 0.172, 0.3988, 0.0269]], "relaxed_in": "r²SCAN", "starting_structure": "a guess, made by putting other elements into another crystal's structure, and relaxing or resizing it with learned potentials"}, "ground_state": {"method": "r²SCAN", "program": "our DFT code", "energy_above_hull_meV_per_atom": 12, "magnetic_order": "none"}, "notes_on_the_results": {"notes": ["Charges from +1 to −1 were calculated, in a supercell of 56 atoms whose images lie 9.5 Å apart. There, at one mean-value k-point, away from Γ, VASP relaxed 13 defect structures with PBEsol, and then, with r²SCAN, the best at each charge that the defect held. A relaxation stops, often at its first step in the second functional, once it is predicted to gain under 4 meV more in the first or 8 meV in the second, and that gain is counted. One that runs out of steps may have up to 50 meV left. The size correction (after Kumagai and Oba) uses a static permittivity of 7.1 to 12.4 by axis. Of three sites it is on the one that is lowest at a charge of +1, by 0.03 and 0.22 eV in PBEsol. Its other charges were started only there, and on another site its levels may differ. Of the four sites that S has, only three were calculated.", "Aligned by the mean electrostatic potential, HSE06's valence-band top lies 0.47 eV below r²SCAN's, and its conduction-band bottom 0.27 eV above r²SCAN's, whose gap is 2.30 eV with the supercell's settings. Unless it is said below, a deep level stays put while those edges move, so its depth changes by that edge's shift.", "The level (+1/−1) takes more than one electron at once, but there the charge 0 lies 0.01 eV higher, so near that a negative U isn't shown.", "At a charge of +1, it has 1 P at 2.16 Å and 1 La at 3.00 Å, where S had 1 P at 2.04 Å, 1 Ag at 2.71 Å and 1 La at 2.92 Å (of which 1 Ag is now 3.35 Å away), and lies 0.3 Å off the site. At a charge of −1, it has 1 La at 2.73 Å, 1 Ag at 2.83 Å, 3 S at 3.04 to 3.21 Å and 1 P at 3.15 Å, where S had 1 P at 2.04 Å, 1 Ag at 2.71 Å and 1 La at 2.92 Å, and lies 1.0 Å off the site.", "These energies put the crystal 12 meV per atom above its competing phases of other formulas, which is within the functional's error, so it is taken as level with them, which narrows the chemical potentials' range or fixes them.", "At a charge of +1 the defect can capture an electron from the conduction-band bottom, which frees 1.54 eV. The atoms then move, by 6.7 amu^½ Å in mass-weighted distance, and give 1.10 eV to phonons, so the emission peaks at 0.44 eV. Of that relaxation, 0.13 eV is the correction for the cell's size, mostly for the ions' polarisation beyond it. The motion and its forces are only those within the cell. By the forces that set off that motion, the phonons' mean energy is 22 meV, and so the Huang–Rhys factor is 50. That makes the band 0.37 eV wide at half its height in the cold, and 0.58 eV at 300 K. The two states' parabolas cross 0.04 eV up, which is the classical barrier to capture without light. Any error in HSE06's gap passes into these energies. This capture is at the level (+1/0), 1.50 eV above the valence-band top and 1.54 eV below the conduction-band bottom. That isn't among the levels above, since the state at a charge of 0 misses being stable by 0.01 eV where it comes nearest. In that state, with one unpaired electron and 41% of the atoms' spin on one P, it has 1 La at 2.76 Å, 1 P at 2.82 Å, 1 Ag at 2.90 Å and 2 S at 3.32 to 3.35 Å, where S had 1 P at 2.04 Å, 1 Ag at 2.71 Å, 1 La at 2.92 Å and 1 S at 3.54 Å, and lies 0.6 Å off the site. Stiff modes rule the phonons' mean energy, so the Huang–Rhys factor is a lower bound. By these energies so much of what the capture frees goes to phonons that it would hardly give light, so its peak and width are only for information. The electron is taken from its band's edge, though by this method it first traps itself in this crystal, by 0.33 eV, which would lower the zero-phonon line by as much. In our tests in GaN, this method's emission peaks were 0.15 to 0.9 eV too low.", "Much of the conduction-band bottom lies on La, whose 4f levels r²SCAN misplaces, so the defect's levels are less sure than usual.", "Only the nearest neighbours are listed, so longer bonds may be left out. HSE06 often makes so wide a gap too narrow, by a few tenths of an eV or, in the widest, by over 2 eV, so levels may lie further from one edge or both than is given, and one just inside the true gap may be missed. The edges' error also passes into the formation energies of charged states, and of those with a shallow or localised carrier."], "on_the_method": {"known_error": "Twenty donors' levels were 0.15 eV from measured ones on average, but the seven deeper than 0.1 eV were 0.4 off and the worst 1.4; formation energies were 0.5 eV off for Schottky and Frenkel pairs, nearly all in halides, and a like calculation of neutral oxygen vacancies was 0.8 eV off."}}, "run_times": {"this_property": ["Our DFT code, r²SCAN single point (28 atoms, 16 k-points): 10 s on 4 vCPUs (AMD EPYC).", "Our DFT code, HSE06 single point with band energies (28 atoms, 16 k-points, bands at 4 k-points): 3.6 min on 32 vCPUs (Intel Xeon).", "Our DFT code, r²SCAN single point with band energies (28 atoms, 3×3×3 k-mesh, bands at 4 k-points): 15 s on 16 vCPUs (Intel Xeon).", "Our DFT code, r²SCAN DFPT Γ-point phonons, permittivity and Born charges with their ground state (28 atoms, 3×3×3 k-mesh, further k-points of its own for the field's response): 4.0 min on 16 vCPUs (Intel Xeon).", "pydefect, finite-size charge corrections, 17 runs: 2 to 4 s each on 4 vCPUs, summing to 42 s.", "Its runs, timed or not, include those on the perfect crystal, and any on an element, but not those behind its hull of competing phases."]}}